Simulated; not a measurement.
{"formula": "Pd2Ag", "space_group": "I4/mmm", "property": "surface energy and work function", "of": {"face": "(1 0 1)", "termination": "Pd, with Ag at 0.89 Å beneath it as cut"}, "method": {"name": "r²SCAN on a slab", "program": "dft", "known_error": "In our r²SCAN tests, work functions were 0.2 eV too low on average and up to 0.7 (37 faces of 16 crystals), and five elements' mean surface energies within 21% of measurement; compounds' are untested."}, "notes": ["The surface stress is rough: in our test on one face of a metal, it went from 0.8 to 1.9 N/m with the mesh and the thickness.", "The cut breaks 23.1 Pd–Ag (2.85 Å), 23.1 Pd–Pd (2.78 Å) and 5.8 Ag–Ag (2.78 Å) bonds per nm², for the two new faces together.", "The slab is bare and stoichiometric. A learned potential (PET-OMat) chose its cut and starting positions, from which r²SCAN relaxed it. A reconstruction may have been missed, and no other thickness was tried."], "structure": {"cell": {"a": 2.775, "c": 12.18}, "sites": [["Pd", "4e", 0, 0, 0.3306], ["Ag", "2a", 0, 0, 0]], "relaxed_in": "r²SCAN", "starting_structure": "a calculated one from the Alexandria database", "slab": {"atoms": 18, "thickness_A": 16.2, "surface_cell": {"a": 2.78, "b": 6.4, "gamma": 102.5}}}, "values": {"surface_energy_J_per_m2": 1.5, "work_function_eV": 4.75, "tensile_surface_stress_averaged_over_directions_N_per_m": 1.6, "outer_atoms_move_out_from_slab_middle_A": {"Pd": -0.15}}, "ground_state": {"method": "r²SCAN", "program": "dft", "energy_above_hull_meV_per_atom": 12, "magnetic_order": "none"}, "notes_on_the_results": {"notes": ["Another cut of this face gives 1.54 J/m²."]}, "run_times": {"this_property": ["The learned potential PET-OMat, first guess at the structure, which DFT may not use (3 atoms): 8 s on 4 vCPUs (AMD EPYC).", "The learned potential PET-OMat, screening and relaxations of candidate slabs, 3 runs (at most 112 atoms): from 19 s (1 face) to 66 s (13 faces) on 16 vCPUs, summing to 1.9 min.", "r²SCAN relaxation in a fixed cell, 3 runs (cell with vacuum): from 36 s (21 atoms, 65 k-points, 4 steps) to 73 s (36 atoms, 39 k-points, 3 steps) on 16 vCPUs (Intel Xeon), summing to 2.6 min.", "r²SCAN relaxation in a fixed cell (9 atoms, 169 k-points, cell with vacuum, 4 steps): 63 s on 4 vCPUs (Intel Xeon).", "r²SCAN single point, 3 runs (cell with vacuum): from 60 s (18 atoms, 180 k-points) to 1.8 min (36 atoms, 100 k-points) on 16 vCPUs (Intel Xeon), summing to 4.4 min.", "r²SCAN single point, 5 runs: from 79 s (3 atoms, 4,400 k-points) to 2.5 min (3 atoms, 4,640 k-points) on 4 vCPUs (Intel Xeon), summing to 9.1 min.", "Together these used 3.1 vCPU-hours.", "These runs were for 4 cuts of its faces together."]}}